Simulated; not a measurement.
{"formula": "Ti6Fe5Zn", "space_group": "Immm", "property": "electric field gradients and quadrupole couplings", "method": {"name": "r²SCAN", "program": "dft", "known_error": "In our tests on 74 crystals, none a known magnet or with a U, 83 quadrupole couplings lay typically 10% from the measured ones, but small ones can be far off, and in four salts with nearly degenerate d orbitals Fe's Mössbauer splittings were mostly 1.6 to 3 times too large."}, "notes": ["The gradients are those of the magnetic state, whose order, uneven filling of the orbitals or slight distortion can give a site a gradient or an asymmetry that the structure's symmetry forbids.", "The remaining notes are on the crystal's structure and ground state.", "r²SCAN puts the magnetic metals Cr, Fe and Co too low in energy beside many of their compounds, so one that has been made can seem unstable, most of all where that element is among its competing phases.", "r²SCAN can give a metal moments that are too large, or that the real one lacks, and can choose the wrong order."], "caution": "Some of these results are doubtful; see the notes after them.", "structure": {"cell": {"a": 4.254, "b": 6.056, "c": 12.781}, "sites": [["Ti", "4g", 0, 0.2388, 0], ["Ti", "8l", 0, 0.2546, 0.33], ["Fe", "2b", 0, 0.5, 0.5], ["Fe", "4i", 0, 0, 0.1673], ["Fe", "4j", 0.5, 0, 0.3364], ["Zn", "2c", 0.5, 0.5, 0]], "relaxed_in": "r²SCAN", "starting_structure": "a calculated one from the Alexandria database"}, "values": {"sites": null}, "ground_state": {"method": "r²SCAN", "program": "dft", "energy_above_hull_meV_per_atom": 30, "magnetic_order": "ferrimagnetic"}, "notes_on_the_results": {"notes": ["The gradients are for atoms at rest. Vzz is the tensor's principal value of largest size, in 10²¹ V/m², and η its asymmetry. C_Q is the size of eQVzz/h, for ⁶⁷Zn, which has spin 5/2 and Q = +122 mb (Stone, IAEA, INDC(NDS)-0833, 2021). A site's number counts its element's sites in the structure's order. None is given as a value, since a gradient at Zn didn't settle.", "The gradient at Zn didn't settle, since its Vzz of about +0.11 changes by 0.05 on a coarser mesh of k-points.", "Vzz at other sites: Ti1 +1.37, Ti2 +1.20, Fe1 +1.18, Fe2 −0.10, Fe3 +0.22. Vzz at Fe2 and Fe3 is unsure, since it changes much with the k-points.", "At another element's site that isn't called unsure, a coarser mesh of k-points may change the gradient by up to a quarter, or by 0.04 × 10²¹ V/m² where it is small."]}, "run_times": {"this_property": ["r²SCAN single point with electric field gradients, 2 runs (12 atoms, spin-polarised): 42 s (540 k-points) and 80 s (1,125 k-points) on 16 vCPUs (AMD EPYC)."]}}